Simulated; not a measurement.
{"formula": "VCo3", "space_group": "P6_3/mmc", "property": "relaxed structure and ground state", "method": {"name": "OFR2", "program": "VASP 6.6.1", "in_general": "The crystal is relaxed with density functional theory in VASP, a plane-wave PAW code, using OFR2, a meta-GGA functional that takes the density's Laplacian in place of the orbitals' kinetic energy, with spin. DFT starts from a learned potential's guess (PET-MAD or PET-OMat) where that lies near the starting structure, and from the starting structure too where the guess goes far. A few collinear magnetic orders are tried wherever a moment survives, and the relaxation keeps the starting symmetry unless such an order lowers it. All this is at 0 K, for perfectly ordered crystals, without zero-point energy, spin–orbit coupling, a Hubbard U or long-range dispersion forces. VASP gives the energies, forces and stresses, and our own optimiser moves the atoms and the cell, with the stress corrected for the finite cutoff. In our tests 14 of 17 magnets with up to four atoms gave a result, for 4 to 38 core-hours each, and most larger ones hadn't after three hours on 16 CPUs. Its stress missed its energy's slope by enough to move the volumes of elemental H, Mn and Fe by 4 to 5%, and its forces on Zr were noisy by up to 0.08 eV/Å. Two elements that it doesn't take here converged in it to energies that seem too low by over 0.1 eV per atom, and a compound could do the same.", "caveats": ["In our tests this functional took one or more elements, which it isn't run on, to energies that seem too low by over 0.1 eV per atom. A compound could do the same."]}, "structure": {"cell": {"a": 4.914, "c": 11.979}, "sites": [["V", "2b", 0, 0, 0.25], ["V", "4f", "1/3", "2/3", 0.0887], ["Co", "6h", 0.5046, 0.0092, 0.25], ["Co", "12k", 0.1662, 0.3324, 0.5826]], "relaxed_in": "OFR2", "starting_structure": "a calculated one from the Materials Project", "before_relaxation": {"space_group": "P6_3/mmc", "cell": {"a": 4.924, "c": 12.012}, "sites": [["V", "2b", 0, 0, 0.25], ["V", "4f", "1/3", "2/3", 0.089], ["Co", "6h", 0.5047, 0.0094, 0.25], ["Co", "12k", 0.1662, 0.3324, 0.5825]]}}, "values": {"volume_Å3_per_atom": 10.44, "density_g_per_cm3": 9.06, "formation_energy_eV_per_atom": -0.189, "band_gap_eV": 0.0, "magnetic_order": "none"}, "notes_on_the_results": {"notes": ["Relaxed VCo₃: space group P6_3/mmc, 24 atoms in the primitive cell, 10.44 Å³ per atom, 9.06 g/cm³", "Neighbours: V1 has 12 Co (6 at 2.45 and 6 at 2.46 Å) [anticuboctahedron]. V2 has 12 Co (3 at 2.42, 6 at 2.46 and 3 at 2.50 Å) [cuboctahedron]. Co1 has 8 Co (2 at 2.39, 4 at 2.45 and 2 at 2.52 Å) and 4 V (2 at 2.42 and 2 at 2.46 Å) [anticuboctahedron]. Co2 has 8 Co (2 at 2.43, 4 at 2.45 and 2 at 2.46 Å) and 4 V (1 at 2.45, 2 at 2.46 and 1 at 2.50 Å) [cuboctahedron]. The shortest V–V distance is 3.43 Å.", "Formation energy: −0.189 eV per atom, from bcc V (space group Im-3m) and ferromagnetic hcp Co (space group P6_3/mmc).", "Magnetism: no moments. No lower state came from starting with parallel or opposed spins. The first, coarse run had moments, which died in the relaxation.", "Band gap (OFR2): none, so it is a metal. The density of states at the Fermi level, averaged over about 0.1 eV, is 0.63 per eV per atom."]}, "run_times": {"this_calculation": ["VASP, OFR2 single point (24 atoms, 32 k-points, spin-polarised, light settings): 22 min on 4 vCPUs (Intel Xeon).", "VASP, OFR2 single point, 12 runs: from 8.2 min (24 atoms, 147 k-points, light settings) to 4.3 h (48 atoms, 72 k-points, spin-polarised, light settings) on 16 vCPUs, summing to 7.4 h.", "The learned potential PET-OMat, finite-difference Hessian to precondition DFT's relaxation, 2 runs (24 atoms): 9 to 10 s each on 4 vCPUs.", "VASP, OFR2 relaxation, 2 runs (24 atoms, 108 k-points, spin-polarised, 4 steps): 39 to 43 min each on 32 vCPUs (Intel Xeon).", "VASP, OFR2 single point with band energies (24 atoms, 256 k-points, bands at 72 k-points): 31 min on 16 vCPUs (Intel Xeon).", "Together these used 171 vCPU-hours."]}}